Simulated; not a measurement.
{"formula": "Ni9IrGe2", "space_group": "P4/mmm", "property": "relaxed structure and formation energy", "method": {"name": "r²SCAN", "program": "dft", "known_error": "On magnetic metals in our tests, it missed measured formation enthalpies by 0.08 eV per atom and volumes by 2% on average. Its competing phases and elements may have used any of our builds. Put on one zero, their energies agreed within 0.13 meV per atom in nine of ten, but about one magnetic run in fifty ended in another state."}, "notes": ["A learned potential took the relaxation's first steps, and DFT finished it. No distortion of lower symmetry was looked for, except any that an order of spins or orbitals brings, so the crystal may be unstable against one.", "The values with spin–orbit coupling rest on a further run, with no atom moved and the spins started along c. All the others leave it out.", "The hull is built from a list of measured and predicted phases of these elements, in the same method. Most of those were relaxed by a learned potential and then loosely by DFT, which in a few left the potential's cell as it was.", "In our tests the cohesive energies of 22 transition metals missed by 0.4 eV per atom on average, and a compound carries its elements' errors in proportion.", "The states at the Fermi level are averaged over about 0.1 eV.", "A label such as Ni1 counts that element's sites, in the structure's order.", "The formation energy is relative to ferromagnetic fcc Ni, fcc Ir and diamond Ge.", "Our list of phases has no other structure of this formula, so none was compared.", "The magnetic orders were compared without spin–orbit coupling, which is strong on Ir, and can change which is lowest.", "r²SCAN can give a metal moments that are too large, or that the real one lacks, and can choose the wrong order."], "structure": {"cell": {"a": 3.562, "c": 10.648}, "sites": [["Ni", "1a", 0, 0, 0], ["Ni", "2e", 0, 0.5, 0.5], ["Ni", "2g", 0, 0, 0.3355], ["Ni", "4i", 0, 0.5, 0.1698], ["Ir", "1c", 0.5, 0.5, 0], ["Ge", "2h", 0.5, 0.5, 0.3361]], "relaxed_in": "r²SCAN", "before_relaxation": {"source": "a calculated one from the Alexandria database", "space_group": "P4/mmm", "cell": {"a": 3.597, "c": 10.766}, "sites": [["Ni", "1a", 0, 0, 0], ["Ni", "2e", 0, 0.5, 0.5], ["Ni", "2g", 0, 0, 0.3343], ["Ni", "4i", 0, 0.5, 0.1692], ["Ir", "1c", 0.5, 0.5, 0], ["Ge", "2h", 0.5, 0.5, 0.3359]]}}, "values": {"formation_energy_eV_per_atom": -0.123, "energy_above_hull_meV_per_atom": 43, "cohesive_energy_eV_per_atom": 4.85, "band_gap_eV": 0.0, "states_at_fermi_level_per_eV_per_atom": 0.86, "unenhanced_sommerfeld_coefficient_mJ_per_K2_per_mol_of_atoms": 2.03, "density_g_per_cm3": 10.64, "volume_Å3_per_atom": 11.26, "magnetic_order": "ferromagnetic", "kind_of_order_is_decided_in_this_method": true, "net_moment_μB_per_formula_unit": 4.44, "formation_energy_with_spin_orbit_eV_per_atom": -0.126, "band_gap_with_spin_orbit_eV": 0.0, "states_at_fermi_level_with_spin_orbit_per_eV_per_atom": 0.9, "dimensions_of_bonding": 3, "is_polar": false, "nearest_neighbours_Å": {"Ni–Ge": 2.49, "Ni–Ni": 2.5, "Ni–Ir": 2.52}, "neighbours": {"Ni1": "4 Ir at 2.52 Å and 8 Ni at 2.54 Å [cuboctahedron]", "Ni2": "4 Ge at 2.49 Å and 8 Ni (4 at 2.50 and 4 at 2.52 Å) [cuboctahedron]", "Ni3": "8 Ni (4 at 2.50 and 4 at 2.51 Å) and 4 Ge at 2.52 Å [cuboctahedron]", "Ni4": "8 Ni (2 at 2.51, 4 at 2.52 and 2 at 2.54 Å), 2 Ge at 2.51 Å and 2 Ir at 2.54 Å [cuboctahedron]", "Ir": "12 Ni (4 at 2.52 and 8 at 2.54 Å) [cuboctahedron]", "Ge": "12 Ni (4 at 2.49, 4 at 2.51 and 4 at 2.52 Å) [cuboctahedron]"}, "shortest_distances_of_other_pairs_Å": {"Ge–Ge": 3.49, "Ir–Ir": 3.56, "Ir–Ge": 3.58}, "lowest_mixture_of_other_formulas": [{"formula": "Ni3Ge", "space_group": "Pm-3m", "share_of_atoms": 0.667, "formation_energy_eV_per_atom": -0.244, "structure_is_from": "the Materials Project"}, {"formula": "NiIr", "space_group": "I4_1/amd", "share_of_atoms": 0.167, "formation_energy_eV_per_atom": -0.021, "structure_is_from": "Alexandria"}, {"formula": "Ni", "share_of_atoms": 0.167}], "energy_above_that_mixture_meV_per_atom": 43}, "run_times": {"relaxation_and_ground_state": ["The learned potential PET-OMat, first guess at the structure, which DFT may not use (12 atoms): 9 s on 4 vCPUs (AMD EPYC).", "r²SCAN single point, 13 runs (12 atoms): from 16 s (324 k-points, light settings) to 68 s (324 k-points, spin-polarised, light settings) on 4 vCPUs (Intel Xeon), summing to 8.2 min.", "r²SCAN single point, 7 runs (spin-polarised): from 15 s (12 atoms, 324 k-points, light settings) to 67 s (24 atoms, 392 k-points) on 16 vCPUs, summing to 3.4 min.", "r²SCAN relaxation, 2 runs (spin-polarised): 23 s (12 atoms, 288 k-points, 5 steps) and 91 s (24 atoms, 392 k-points, 4 steps) on 16 vCPUs (Intel Xeon).", "r²SCAN single point (24 atoms, 200 k-points, spin-polarised, light settings): 2.6 min on 16 vCPUs (Intel Xeon).", "r²SCAN single point with band energies (12 atoms, 784 k-points, bands at 164 k-points, spin-polarised): 25 s on 16 vCPUs (AMD EPYC).", "r²SCAN single point with density of states (12 atoms, 128 k-points, 1,024-point k-mesh for the density of states, spin-polarised): 25 s on 16 vCPUs (Intel Xeon).", "r²SCAN+SOC single point with density of states (12 atoms, 128 k-points, 1,024-point k-mesh for the density of states): 58 s on 16 vCPUs (Intel Xeon).", "Together these used 3.1 vCPU-hours."]}}